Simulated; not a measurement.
{"formula": "MgCo2NiC", "space_group": "P4/mmm", "property": "electric field gradients and quadrupole couplings", "method": {"name": "r²SCAN", "program": "our DFT code", "known_error": "In our tests on 74 crystals, none a known magnet or with a U, 83 quadrupole couplings lay typically 10% from the measured ones, but small ones can be far off, and in four salts with nearly degenerate d orbitals Fe's Mössbauer splittings were mostly 1.6 to 3 times too large."}, "notes": ["The gradients are for atoms at rest. Vzz is the tensor's principal value of largest size. A coupling is the size of eQVzz/h, for the isotope's tabulated quadrupole moment Q (Stone, IAEA, INDC(NDS)-0833, 2021).", "The gradient at Ni is less sure than the known error says. In our repeats of gradients over 0.3 × 10²¹ V/m² that passed our other checks, our DFT code's and VASP's sizes differed by over a quarter at 17 of 48 sites of Ni and 12 of 44 of Ir, against 4% of all others.", "The gradients are those of the magnetic state, whose order, uneven filling of the orbitals or slight distortion can give a site a gradient or an asymmetry that the structure's symmetry forbids. Where it makes a site's atoms differ, the largest is given. An NQR line leaves out the hyperfine field of that order, which would split it.", "The remaining notes are on the crystal's structure and ground state.", "r²SCAN puts the magnetic metals Cr, Fe and Co too low in energy beside many of their compounds, so one that has been made can seem unstable, most of all where that element is among its competing phases.", "r²SCAN can give a metal moments that are too large, or that the real one lacks, and can choose the wrong order."], "caution": "Some of these results are doubtful; see the notes after them.", "structure": {"cell": {"a": 3.786, "c": 3.8}, "sites": [["Mg", "1a", 0, 0, 0], ["Co", "2e", 0, 0.5, 0.5], ["Ni", "1c", 0.5, 0.5, 0], ["C", "1d", 0.5, 0.5, 0.5]], "relaxed_in": "r²SCAN", "starting_structure": "a calculated one from the Alexandria database"}, "values": {"sites": {"Mg": {"Vzz_1e21_V_per_m2": -0.39, "asymmetry": 0.0, "isotope": "25Mg", "quadrupole_coupling_size_MHz": 1.89, "highest_NQR_line_MHz": 0.567}, "Co": {"Vzz_1e21_V_per_m2": -4.99, "asymmetry": 0.1, "Vzz_axis": "at right angles to c (towards a neighbouring C)", "isotope": "59Co", "quadrupole_coupling_size_MHz": 50.7, "highest_NQR_line_MHz": 10.9}, "Ni": {"Vzz_1e21_V_per_m2": 2.01, "asymmetry": 0.0, "isotope": "61Ni", "quadrupole_coupling_size_MHz": 7.86, "highest_NQR_line_MHz": 3.93}, "C": {"Vzz_1e21_V_per_m2": 0.05, "asymmetry": 0.0}}}, "ground_state": {"method": "r²SCAN", "program": "our DFT code", "energy_above_hull_meV_per_atom": 37, "magnetic_order": "antiferromagnetic"}, "notes_on_the_results": {"notes": ["Among the atoms of Co, Vzz lies along 2 different directions.", "By Löwdin's projections, Co's d orbitals hold 7.86 electrons, and dxy + dx²−y² − (dxz + dyz)/2 − dz² is +0.26, with z along the axis of Vzz. These counts move charge from anions to cations, so they compare only between sites with like neighbours, and to about 0.03 electron. A positive imbalance makes Vzz more positive, but uneven p orbitals, which aren't counted, often outweigh it.", "At Mg, Ni and C, a coarser mesh of k-points may change the gradient by up to a quarter, or by 0.04 × 10²¹ V/m² where it is small."]}, "run_times": {"this_property": ["Our DFT code, r²SCAN single point with electric field gradients, 2 runs (5 atoms, spin-polarised): 39 s (3,380 k-points) and 72 s (6,750 k-points) on 16 vCPUs (AMD EPYC).", "Our DFT code, r²SCAN single point (5 atoms, 1,458 k-points, spin-polarised): 53 s on 4 vCPUs (AMD EPYC).", "Together these used 33 vCPU-minutes."]}}